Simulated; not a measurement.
{"material": "amorphous Ge₁₉Se₄₉S₃₂", "nominal_atomic_percent": {"Ge": 19.0, "S": 32.0, "Se": 49.0}, "how_its_cells_were_made": "A learned potential (a NEP) cooled 6 melts of about 100 atoms (starting temperature 1200 K) at 0.7 K/ps, under 0.3 GPa, and another, PET-MAD, annealed them. VASP, in r²SCAN+rVV10 without spin, then relaxed each glass's atoms and volume at 0 K. The melts were cooled under a load, which was chosen to bring six trial glasses near their measured densities. So fast a quench leaves more disorder than a real glass has, and the composition may really crystallise or unmix.", "cell": "Number 5 of 6. One cell's values scatter about the glass's.", "atoms_in_the_cell": {"Ge": 19, "S": 32, "Se": 49}, "structure": {"method": "A learned potential's quench, last relaxed in r²SCAN+rVV10 by our DFT code.", "cubic_cell_side_angstrom": 14.317, "positions_angstrom": {"Ge": [[7.45, 2.3, 6.79], [7.12, 9.94, 8.93], [5.64, 11.4, 3.1], [2.5, 2.69, 0.81], [12.98, 14.02, 5.15], [1.29, 7.86, 3.59], [7.45, 4.06, 11.43], [12.14, 11.99, 11.92], [13.0, 7.72, 4.81], [10.73, 1.33, 7.01], [3.23, 5.99, 9.98], [0.44, 6.99, 9.99], [5.18, 3.56, 14.0], [14.13, 10.88, 4.13], [10.64, 9.61, 9.13], [8.32, 0.97, 9.93], [9.6, 13.37, 13.86], [6.33, 7.37, 10.29], [11.91, 7.28, 7.92]], "S": [[6.3, 3.85, 5.67], [7.54, 9.13, 11.0], [11.29, 5.99, 11.77], [5.77, 8.24, 8.33], [11.38, 6.61, 5.85], [13.78, 6.7, 2.99], [10.8, 0.2, 5.09], [13.35, 5.81, 8.69], [5.24, 9.44, 1.99], [7.71, 0.11, 13.28], [3.92, 11.32, 9.03], [10.07, 7.43, 9.15], [9.51, 3.17, 6.94], [6.58, 1.85, 8.8], [5.53, 2.99, 11.86], [11.49, 3.86, 3.58], [12.61, 9.39, 8.08], [11.14, 13.96, 12.34], [1.25, 9.93, 2.71], [5.68, 9.97, 0.05], [3.12, 2.98, 4.23], [2.26, 7.67, 8.88], [12.2, 9.77, 4.35], [4.53, 1.71, 0.72], [9.4, 11.14, 14.05], [7.62, 11.5, 4.22], [7.72, 5.56, 13.06], [13.97, 1.67, 5.65], [9.87, 14.03, 1.66], [13.18, 12.52, 6.78], [0.66, 12.8, 13.87], [3.96, 11.58, 4.62]], "Se": [[9.03, 10.54, 7.64], [0.74, 11.52, 6.22], [6.41, 1.18, 3.58], [14.15, 8.73, 11.53], [5.82, 13.02, 1.41], [7.27, 13.6, 11.29], [14.16, 0.42, 0.4], [8.69, 9.95, 3.05], [2.27, 0.04, 8.18], [9.94, 1.87, 1.19], [13.36, 11.34, 13.91], [5.74, 8.82, 5.17], [5.99, 11.93, 8.4], [10.36, 10.87, 1.73], [2.13, 3.67, 7.6], [12.56, 4.65, 13.01], [9.85, 14.09, 8.57], [7.7, 7.56, 5.54], [12.29, 8.04, 0.16], [4.22, 0.23, 6.82], [12.99, 1.86, 7.62], [7.41, 0.26, 5.53], [7.36, 5.39, 9.5], [12.1, 2.44, 2.05], [3.21, 4.85, 0.08], [3.35, 6.74, 3.19], [7.96, 6.41, 3.55], [10.76, 5.15, 1.83], [4.16, 7.06, 5.37], [0.95, 2.02, 13.44], [7.36, 3.3, 3.76], [4.56, 6.88, 11.73], [13.56, 12.97, 3.12], [10.48, 10.35, 11.38], [1.37, 5.11, 11.13], [4.2, 4.4, 8.49], [10.08, 7.19, 2.65], [3.51, 13.76, 4.75], [7.22, 4.4, 0.57], [0.79, 7.88, 5.92], [13.6, 12.23, 10.07], [2.08, 4.56, 5.44], [13.92, 6.41, 13.71], [4.54, 11.83, 14.13], [0.93, 10.65, 10.71], [3.21, 13.14, 9.98], [10.37, 7.06, 13.46], [9.35, 2.66, 11.22], [1.54, 2.12, 2.91]]}}, "density": {"method": "The volume that VASP's r²SCAN+rVV10 gave after the learned potential's quench.", "known_error": "It was about 4% under the measured density in 32 chalcogenide glasses and films.", "g_per_cm3": 3.55}, "thermal_conductivity": {"method": "Calculated by the harmonic theory of Allen and Feldman, in r²SCAN+rVV10 without spin, by our plane-wave PAW DFT code. That relaxed the cell's atoms again at its volume, to 0.003 eV/Å, and found its force constants by perturbation theory, at 300 eV and Γ. They were interpolated to 4×4×4 wavevectors, with the long-ranged forces of the Born charges. A mode's diffusivity sums its couplings to the others by the heat flux, and we gave that sum's delta function a Gaussian's standard deviation of 0.48 meV, which is four spacings of the lower half of the modes. The modes have Bose–Einstein statistics, and the structure is frozen at every temperature. Anharmonicity, the long free paths of sound waves, any electrons' heat and a film's interfaces are left out.", "known_error": "It usually reads low, and it failed its check on changes. For about 35 chalcogenide glasses and films at room temperature, it gave a median of about 0.75 of the measured value, and 0.6 to 1.15 for eight in ten. Most bulk selenides read about 0.7, as did Ge₂Sb₂Te₅, the best-measured film, while one laboratory's films and two Te-rich glasses mostly read high. It followed the changes among bulk Ge–Ga–Se glasses, but among like tellurides it did worse than assuming none. Other temperatures are unchecked, and many such glasses soften or crystallise below 600 K.", "at_300_k_w_per_m_k": 0.131, "along_x_y_and_z_at_300_k_w_per_m_k": [0.137, 0.127, 0.128], "by_temperature_w_per_m_k": {"100 K": 0.116, "150 K": 0.124, "200 K": 0.128, "250 K": 0.13, "300 K": 0.131, "400 K": 0.132, "500 K": 0.133, "600 K": 0.133}}, "dielectric_response": {"method": "Perturbation theory in r²SCAN+rVV10 by our DFT code, on one shifted k-point, with the ions' part from the harmonic modes at Γ. One soft mode can dominate that part in a cell.", "known_error": "These weren't checked against measurements, and defect levels in a quenched cell's gap can inflate them. In 99 chalcogenide cells the electronic constant was a median 6% above that of a method in VASP, and the static one 9%.", "electronic_dielectric_constant": 5.68, "static_dielectric_constant": 7.06, "mean_born_charges_e": {"Ge": 2.42, "S": -1.03, "Se": -0.27}}, "run_times": ["r²SCAN+rVV10 relaxation, perturbation theory with a field and Allen–Feldman sums in our DFT code (100 atoms): 926 s on 16 vCPUs (AMD EPYC)."]}